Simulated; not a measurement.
{"formula": "ScIr2Sn2", "space_group": "Pmmn", "property": "electric field gradients and quadrupole couplings", "method": {"name": "r²SCAN", "program": "dft", "known_error": "These runs use's own PAW data, which differ from the ground state's."}, "notes": ["The gradients are for atoms at rest. Vzz is the tensor's principal value of largest size. A coupling is the size of eQVzz/h, for the isotope's tabulated quadrupole moment Q (Stone, IAEA, INDC(NDS)-0833, 2021). A site's number counts its element's sites in the structure's order.", "Spin–orbit coupling is left out, which can move the gradients at and beside Ir and Sn. In our tests it moved some heavy elements' by next to nothing, and Bi's in Bi₂Se₃ by over half."], "caution": "Some of these results are doubtful; see the notes after them.", "values": {"sites": {"Sc": {"Vzz_1e21_V_per_m2": 3.17, "asymmetry": 0.6, "isotope": "45Sc", "quadrupole_coupling_size_MHz": 16.9, "highest_NQR_line_MHz": 3.48}, "Ir1": {"Vzz_1e21_V_per_m2": -1.9, "asymmetry": 0.61, "Vzz_axis": "along c", "isotope": "191Ir", "quadrupole_coupling_size_MHz": 37.5, "highest_NQR_line_MHz": 19.9}, "Ir2": {"Vzz_1e21_V_per_m2": 2.92, "asymmetry": 0.71, "Vzz_axis": "along a", "isotope": "191Ir", "quadrupole_coupling_size_MHz": 57.7, "highest_NQR_line_MHz": 31.1}, "Sn1": {"Vzz_1e21_V_per_m2": -10.6, "asymmetry": 0.43}, "Sn2": {"Vzz_1e21_V_per_m2": -15.0, "asymmetry": 0.19}}}, "structure": {"origin_choice": 2, "cell": {"a": 4.353, "b": 4.493, "c": 9.871}, "sites": [["Sc", "2a", 0.25, 0.25, 0.1755], ["Ir", "2b", 0.25, 0.75, 0.3348], ["Ir", "2b", 0.25, 0.75, 0.9969], ["Sn", "2a", 0.25, 0.25, 0.4929], ["Sn", "2a", 0.25, 0.25, 0.827]], "relaxed_in": "r²SCAN", "starting_structure": "a calculated one from the Alexandria database"}, "ground_state": {"method": "r²SCAN", "program": "dft", "energy_above_hull_meV_per_atom": 24, "magnetic_order": "none"}, "notes_on_the_results": {"notes": ["At Ir1, a coarser mesh of k-points changes the gradient by 6%.", "By Löwdin's projections in the DFT code, Ir1's d orbitals hold 8.26 electrons, and dxy + dx²−y² − (dxz + dyz)/2 − dz² is −0.01, with z along the axis of Vzz; Ir2's d orbitals hold 8.17 electrons, and dxy + dx²−y² − (dxz + dyz)/2 − dz² is +0.05, with z along the axis of Vzz. These counts move charge from anions to cations, so they compare only between sites with like neighbours, and to about 0.03 electron. A positive imbalance makes Vzz more positive, but uneven p orbitals, which aren't counted, often outweigh it.", "The gradient at Ir1 and Ir2 is less sure than the known error says.", "At Sc, Sn1 and Sn2, a coarser mesh of k-points may change the gradient by up to a quarter, or by 0.04 × 10²¹ V/m² where it is small."]}, "run_times": {"this_property": ["r²SCAN single point with electric field gradients (10 atoms, 2,016 k-points): 4.7 min on 4 vCPUs (Intel Xeon).", "r²SCAN single point with electric field gradients on a coarser k-mesh as a check (10 atoms, 968 k-points): 86 s on 4 vCPUs (Intel Xeon).", "r²SCAN single point (10 atoms, 486 k-points): 43 s on 4 vCPUs (AMD EPYC).", "Together these used 27 vCPU-minutes."]}}